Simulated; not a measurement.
{"formula": "FeCo", "space_group": "Pm-3m", "property": "dilute substitutional solute", "of": {"solute": "Te"}, "method": {"name": "r²SCAN supercell, relaxed in a fixed cell and corrected for its strain", "program": "dft", "known_error": "In pure non-magnetic metals, plain r²SCAN missed 22 measured heats of solution by 0.13 eV on average and up to 0.5, 32 changes of volume by 0.6 Å³ and up to 3.8, with transition metals' the worst, and 18 bindings with a vacancy by 0.07 eV and up to 0.2, and all three heats at saturation were 0.3 to 0.7 eV too high; no compound was checked; no magnet was checked in this functional."}, "notes": ["One atom of Te took the place of one of Fe or Co in a ferromagnetic supercell of 64 atoms that repeats every 9.8 Å, and the atoms were relaxed in the fixed cell. Each of two unlike sites was calculated.", "No site between the atoms was calculated. Each relaxation kept its starting symmetry, so a lower form with less would have been missed. Zero-point motion and the entropy of vibrations are left out.", "The remaining notes are on the crystal's structure and ground state.", "r²SCAN can give a metal moments that are too large, or that the real one lacks, and can choose the wrong order."], "caution": "Some of these results are doubtful; see the notes after them.", "structure": {"cell": {"a": 2.838}, "sites": [["Fe", "1a", 0, 0, 0], ["Co", "1b", 0.5, 0.5, 0.5]], "relaxed_in": "r²SCAN", "starting_structure": "a measured one from the Crystallography Open Database"}, "values": {"replaces": "Fe", "heat_of_solution_from_its_element_eV": 1.65, "chemical_potential_of_the_replaced_atom_for_that_heat_from_its_element_eV": -0.43, "heat_of_solution_at_saturation_eV": 1.89, "change_of_volume_Å3_per_solute_atom": 8.9}, "ground_state": {"method": "r²SCAN", "program": "dft", "energy_above_hull_meV_per_atom": 0, "magnetic_order": "ferromagnetic"}, "notes_on_the_results": {"notes": ["Its heat of solution on Fe is 1.65 eV, counted from trigonal Te (space group P3_121). That is for the growth of the host that favours the solute most, with a chemical potential, counted from the element at 0 K, of −0.43 eV for Fe, in equilibrium with solid Fe₃Co₄ from Alexandria. It would be 2.95 eV on Co, in the growth that favours each. At saturation the heat on Fe is 1.89 eV, with chemical potentials, counted from the elements at 0 K, of −0.25 eV for Te and −0.43 eV for Fe, in equilibrium with solid Fe₃Co₄ from Alexandria and solid CoTe₂ from the Materials Project. The higher that is, the less dissolves.", "Relaxing moves the nearest atoms: 8 Co by 0.07 Å outwards on average; 6 Fe by 0.05 Å outwards on average. By the cell's stress and the host's bulk modulus, each atom of Te would swell the crystal by 8.9 Å³, or 78% of a mean atom's volume. For the fixed cell's strain, 0.04 eV has been taken off its energy there. For so large a misfit, larger cells changed the heats by up to 0.2 eV in our tests. The Te has next to no moment. It changes the crystal's net moment by −3.32 μB."]}, "run_times": {"this_property": ["Choice of a supercell: 4 s on 16 vCPUs (AMD EPYC).", "r²SCAN single point, 3 runs (2 atoms, 6,912 k-points, spin-polarised): 5 to 9 s each on 4 vCPUs (AMD EPYC), summing to 22 s.", "r²SCAN single point, 2 runs (64 atoms, 6×6×6 k-mesh, spin-polarised): 92 s to 1.7 min each on 16 vCPUs (AMD EPYC).", "r²SCAN relaxation in a fixed cell, 4 runs (64 atoms, 3×3×3 k-mesh, spin-polarised): from 29 s (4 steps) to 50 s (5 steps) on 16 vCPUs (AMD EPYC), summing to 2.8 min.", "Together these used 99 vCPU-minutes.", "Its runs, timed or not, include those on the perfect crystal, but not any shared ones behind its elements' energies and its competing phases."]}}